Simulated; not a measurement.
{"material": "amorphous SiO₂/largely crystalline HfO₂ with an oxide layer of 75% Ti and 25% In", "family": "dipole layers between amorphous silica and largely crystalline hafnia", "design": {"dopant": "In", "codopant": "Ti", "share": 75}, "added_cations_1e14_per_cm2": {"In": 1.81, "Ti": 5.44}, "method": "Learned potentials made this structure. NEP89 quenched the two films, and PET-MAD relaxed them, and then, with every mass set to 25 u, melted the middle of the stack at 5000 K, held it at 3200 K for 4.5 ps, cooled it to 1400 K in 9 ps and then to 100 K, and relaxed it. r²SCAN at 500 eV (PAW, Γ point, dipole correction) then relaxed it for up to 12 steps, towards 0.12 eV/Å. Atoms tagged 0 stayed where the potentials put them, and those tagged 2 moved as one body. The undoped stacks' and crystalline oxides' values were calculated beforehand in the DFT code, with the same PAW files. A threshold shift is the vacuum step of a blank, which is the same stack with a layer of HfO₂, less this stack's.", "check_against_measurements": "This method missed its check: for six elements, differences between mean shifts were 0.32 V off, where 0.25 was allowed and predicting no change gives 0.44. That supports a large change's direction, and not its size. The other quantities are unchecked. No measured shift was compared for In. Measured with Ti alone, in other stacks: about +0.25 V for 1 nm of its oxide (Maeng et al., Applied Physics Letters 96, 082905, 2010).", "limits": "There is no silicon channel, gate metal or fixed charge, and the layer was put at the interface by hand. The potentials have no explicit long-range electrostatics. PET-MAD's energies favour large dipoles more than r²SCAN's do, so it probably exaggerates differences between layers. The slab's free faces can set its gap. The melt's height is fixed by an assumed volume for each oxide, which the added thickness mostly repeats.", "note": "This is one small glass. Its step scatters from glass to glass by 0.6 to 1.2 V, depending on the layer, so only the mean of many is a prediction. A state's shares are as the DFT code divides it among the atoms, and another division would give other shares.", "zero_of_the_shifts": "The blank only adds HfO₂ to HfO₂, which should shift nothing, yet its vacuum step lies 0.26 ± 0.05 V from that of the stack with no layer, for an unknown cause. So the zero of these shifts is unsure by about that much, and those from the blank were mostly more negative than the measured ones. This layer's mean shift is negative from the blank and positive from the stack with no layer, so the calculation doesn't show which way it moves a threshold.", "threshold_shift_of_all_cells_V": {"mean": -0.133, "standard_error": 0.06, "cells": 127, "mean_from_the_stack_with_no_layer": 0.128}, "r2SCAN": {"vacuum_step_hafnia_less_silica_eV": -0.694, "slab_gap_eV": 3.01, "highest_filled_state_shares": {"O": 0.95, "Si": 0.0, "Hf": 0.05, "In": 0.0, "Ti": 0.0}, "lowest_empty_state_shares": {"O": 0.22, "Si": 0.01, "Hf": 0.01, "In": 0.02, "Ti": 0.74}, "threshold_shift_V": -0.451, "largest_force_left_eV_per_angstrom": 0.108, "dopants": {"In": {"effective_coordination_number": 4.03, "oxygen_bond_angstrom": 2.102, "share_of_its_oxygens_on_Si": 0.33, "share_of_its_oxygens_on_Hf": 0.33}, "Ti": {"effective_coordination_number": 4.41, "oxygen_bond_angstrom": 1.872, "share_of_its_oxygens_on_Si": 0.25, "share_of_its_oxygens_on_Hf": 0.62}}, "Si_O_Si_bridges": 43, "oxygens_on_one_Si": 10, "O_O_bonds": 0}, "structure_from_the_learned_potentials": {"cell_angstrom": [10.5, 10.5, 29.0], "elements": "O O O O O O O O O Si O O Si Si O Si Si Si O O O O O O O Si O O O O O Si O O O O O O O O O O Si Si Si O Si O O O Si O O O Si Si O O Si Si Si O Si O Si Si O O Si O Si Si O Hf O O Hf Hf Hf O O Hf Hf O O O O Hf O O O O Hf Hf Hf Hf Hf O O O O Hf Hf O O O Hf O Hf O O O Hf Hf O O Hf O O Hf O Hf O O O Hf Hf O O O O O O Hf O O O O O O O O O O O O In O O O O Ti O Ti In O O Ti Ti O Ti O O O O Ti O", "tags": "01101110110101000101001000100111001000011100110111111101000100000100111121112212122111121122111111222112222212221121222222121221111122122212111111111111111111111111111", "positions_angstrom": [[2.528, 2.356, 7.833], [2.432, 9.916, 12.709], [9.47, 0.778, 10.312], [9.384, 2.866, 5.56], [0.273, 0.89, 12.496], [7.883, 6.2, 15.074], [8.951, 8.896, 10.867], [5.701, 1.542, 8.218], [4.087, 2.513, 10.437], [1.957, 8.128, 9.976], [9.777, 0.232, 5.83], [1.401, 7.056, 11.05], [1.121, 2.605, 8.607], [10.392, 1.778, 11.166], [4.651, 5.591, 5.29], [5.046, 5.304, 8.445], [5.757, 1.38, 6.606], [9.857, 9.803, 9.817], [10.267, 6.33, 7.646], [5.301, 2.298, 12.783], [6.161, 8.542, 7.948], [0.676, 4.146, 8.45], [4.427, 8.377, 13.152], [8.3, 8.687, 6.278], [2.06, 7.514, 8.431], [2.782, 2.344, 6.214], [4.814, 0.08, 11.697], [6.246, 7.569, 5.505], [6.214, 5.723, 7.413], [7.463, 6.961, 9.755], [0.903, 9.388, 9.963], [9.186, 4.623, 11.506], [2.756, 3.814, 5.527], [6.211, 10.37, 6.131], [6.563, 1.759, 10.6], [10.495, 1.789, 7.766], [9.468, 9.701, 8.284], [2.093, 6.323, 6.121], [4.251, 1.66, 5.992], [3.362, 8.693, 10.581], [1.12, 2.176, 10.168], [6.179, 8.743, 10.56], [6.706, 8.83, 6.451], [8.045, 3.649, 6.147], [3.811, 9.374, 12.012], [3.654, 4.33, 12.478], [3.29, 5.213, 6.109], [5.628, 7.995, 15.556], [1.536, 0.959, 14.797], [4.838, 6.627, 9.36], [3.913, 2.792, 12.054], [5.681, 4.021, 9.205], [7.27, 0.351, 12.829], [7.542, 7.596, 12.548], [1.117, 7.121, 7.16], [6.076, 1.064, 12.014], [1.428, 1.684, 5.566], [7.371, 4.934, 5.318], [9.78, 4.975, 8.412], [1.774, 0.796, 13.229], [6.162, 5.963, 5.808], [6.855, 2.518, 6.17], [9.676, 9.382, 6.714], [8.59, 4.231, 7.587], [10.389, 1.69, 6.134], [6.04, 7.707, 9.291], [3.717, 4.89, 7.639], [0.492, 8.458, 6.468], [4.479, 8.858, 14.757], [9.311, 5.097, 9.961], [5.49, 2.442, 9.579], [7.589, 8.023, 10.994], [3.53, 9.132, 23.71], [1.64, 6.789, 19.53], [5.143, 9.081, 18.756], [8.222, 7.692, 17.678], [1.781, 2.731, 23.279], [1.782, 7.98, 23.277], [8.752, 6.633, 19.462], [7.033, 6.691, 23.646], [0.128, 0.232, 20.059], [3.53, 5.316, 22.179], [5.282, 7.979, 23.278], [5.477, 5.491, 14.097], [3.676, 1.303, 17.014], [0.232, 6.026, 15.528], [7.152, 7.91, 19.914], [0.035, 0.067, 22.178], [7.556, 1.96, 15.176], [10.345, 7.982, 19.52], [0.029, 3.882, 23.703], [5.28, 9.447, 21.89], [1.66, 1.583, 19.552], [4.765, 0.785, 18.496], [5.201, 7.318, 19.673], [5.682, 6.116, 16.133], [6.353, 4.08, 18.646], [0.067, 8.244, 16.507], [0.032, 6.692, 23.646], [3.533, 1.442, 23.652], [1.782, 4.196, 21.888], [0.326, 9.412, 18.116], [2.033, 2.148, 16.332], [8.784, 9.45, 21.886], [1.784, 1.469, 21.698], [8.785, 6.721, 21.691], [8.781, 2.729, 23.272], [0.032, 9.134, 23.703], [8.861, 1.375, 19.568], [7.029, 3.88, 23.699], [5.278, 1.468, 21.692], [7.033, 1.44, 23.643], [7.25, 9.354, 18.399], [1.933, 7.09, 16.213], [5.281, 6.718, 21.694], [2.039, 3.161, 18.295], [5.28, 2.73, 23.273], [8.781, 4.199, 21.884], [8.787, 1.471, 21.69], [0.031, 5.315, 22.177], [1.784, 6.718, 21.694], [7.032, 0.064, 22.177], [6.374, 0.262, 17.19], [3.532, 3.883, 23.705], [5.538, 6.065, 18.174], [7.031, 5.316, 22.177], [3.532, 0.065, 22.183], [2.758, 3.605, 15.101], [10.424, 8.285, 13.317], [10.418, 2.802, 19.587], [9.244, 5.398, 17.721], [3.346, 0.47, 19.928], [1.784, 9.444, 21.886], [8.783, 7.982, 23.274], [7.155, 0.254, 19.957], [3.531, 6.691, 23.649], [0.032, 1.441, 23.649], [5.279, 4.197, 21.883], [2.091, 8.191, 18.141], [7.032, 9.132, 23.703], [5.131, 2.659, 19.016], [1.233, 0.669, 17.77], [0.047, 5.442, 19.994], [3.516, 6.174, 20.028], [7.209, 5.258, 20.05], [5.057, 10.38, 14.736], [8.453, 3.229, 16.426], [8.088, 9.633, 15.161], [3.039, 8.582, 15.447], [2.184, 6.336, 13.933], [10.135, 5.497, 12.471], [0.408, 4.161, 18.301], [8.995, 10.416, 18.117], [0.798, 6.848, 12.772], [8.885, 9.6, 13.292], [3.717, 5.923, 15.99], [1.508, 5.686, 17.857], [7.107, 5.979, 13.435], [6.782, 0.356, 15.319], [7.709, 4.807, 12.202], [3.434, 4.985, 14.201], [2.607, 2.0, 12.578], [6.658, 4.333, 16.666], [9.568, 3.062, 11.62], [7.944, 2.795, 18.475], [9.326, 6.728, 16.285], [0.002, 3.182, 16.724]]}, "structure_after_r2SCAN": {"cell_angstrom": [10.5, 10.5, 29.0], "elements": "O O O O O O O O O Si O O Si Si O Si Si Si O O O O O O O Si O O O O O Si O O O O O O O O O O Si Si Si O Si O O O Si O O O Si Si O O Si Si Si O Si O Si Si O O Si O Si Si O Hf O O Hf Hf Hf O O Hf Hf O O O O Hf O O O O Hf Hf Hf Hf Hf O O O O Hf Hf O O O Hf O Hf O O O Hf Hf O O Hf O O Hf O Hf O O O Hf Hf O O O O O O Hf O O O O O O O O O O O O In O O O O Ti O Ti In O O Ti Ti O Ti O O O O Ti O", "tags": "01101110110101000101001000100111001000011100110111111101000100000100111121112212122111121122111111222112222212221121222222121221111122122212111111111111111111111111111", "positions_angstrom": [[2.528, 2.356, 7.833], [2.576, 9.988, 12.629], [9.528, 0.813, 10.296], [9.384, 2.866, 5.56], [0.351, 0.864, 12.465], [8.088, 6.258, 14.95], [8.984, 8.969, 10.861], [5.701, 1.542, 8.218], [4.118, 2.512, 10.371], [1.982, 8.123, 9.982], [9.777, 0.232, 5.83], [1.436, 7.069, 11.071], [1.121, 2.605, 8.607], [10.467, 1.792, 11.153], [4.651, 5.591, 5.29], [5.046, 5.304, 8.445], [5.757, 1.38, 6.606], [9.905, 9.833, 9.795], [10.267, 6.33, 7.646], [5.325, 2.342, 12.727], [6.161, 8.542, 7.948], [0.676, 4.146, 8.45], [4.626, 8.473, 13.021], [8.3, 8.687, 6.278], [2.06, 7.514, 8.431], [2.782, 2.344, 6.214], [4.908, 0.146, 11.551], [6.246, 7.569, 5.505], [6.214, 5.723, 7.413], [7.54, 7.0, 9.707], [0.938, 9.399, 9.946], [9.253, 4.626, 11.491], [2.756, 3.814, 5.527], [6.211, 10.37, 6.131], [6.646, 1.852, 10.561], [10.495, 1.789, 7.766], [9.468, 9.701, 8.284], [2.093, 6.323, 6.121], [4.251, 1.66, 5.992], [3.405, 8.712, 10.517], [1.188, 2.164, 10.153], [6.213, 8.733, 10.553], [6.706, 8.83, 6.451], [8.045, 3.649, 6.147], [3.932, 9.424, 11.902], [3.759, 4.421, 12.292], [3.29, 5.213, 6.109], [5.901, 8.105, 15.369], [1.681, 1.027, 14.719], [4.878, 6.619, 9.377], [3.96, 2.854, 11.97], [5.714, 4.04, 9.186], [7.372, 0.462, 12.746], [7.644, 7.607, 12.496], [1.117, 7.121, 7.16], [6.138, 1.136, 11.953], [1.428, 1.684, 5.566], [7.371, 4.934, 5.318], [9.78, 4.975, 8.412], [1.897, 0.84, 13.161], [6.162, 5.963, 5.808], [6.855, 2.518, 6.17], [9.676, 9.382, 6.714], [8.59, 4.231, 7.587], [10.389, 1.69, 6.134], [6.08, 7.696, 9.287], [3.717, 4.89, 7.639], [0.492, 8.458, 6.468], [4.755, 8.992, 14.603], [9.348, 5.106, 9.956], [5.532, 2.467, 9.551], [7.646, 8.051, 10.961], [3.857, 9.35, 23.451], [1.95, 6.984, 19.272], [5.457, 9.305, 18.487], [8.524, 7.894, 17.426], [2.108, 2.95, 23.021], [2.108, 8.198, 23.018], [9.058, 6.845, 19.222], [7.36, 6.909, 23.387], [0.451, 0.438, 19.812], [3.857, 5.534, 21.92], [5.608, 8.198, 23.019], [5.66, 5.559, 13.943], [3.965, 1.519, 16.789], [0.439, 6.287, 15.1], [7.462, 8.125, 19.65], [0.361, 0.285, 21.92], [7.882, 2.158, 14.889], [10.654, 8.178, 19.288], [0.356, 4.1, 23.444], [5.606, 9.665, 21.631], [1.979, 1.792, 19.324], [5.079, 0.987, 18.249], [5.505, 7.564, 19.438], [5.892, 6.241, 15.974], [6.661, 4.252, 18.446], [0.36, 8.394, 16.313], [0.359, 6.911, 23.387], [3.859, 1.66, 23.393], [2.108, 4.414, 21.629], [0.654, 9.594, 17.888], [2.29, 2.31, 16.141], [9.11, 9.669, 21.627], [2.11, 1.687, 21.439], [9.111, 6.94, 21.433], [9.108, 2.948, 23.014], [0.359, 9.352, 23.445], [9.182, 1.562, 19.314], [7.355, 4.098, 23.44], [5.604, 1.686, 21.433], [7.359, 1.659, 23.384], [7.563, 9.572, 18.116], [2.185, 7.258, 15.953], [5.608, 6.937, 21.435], [2.333, 3.381, 18.056], [5.606, 2.948, 23.014], [9.107, 4.417, 21.626], [9.113, 1.689, 21.431], [0.357, 5.534, 21.919], [2.11, 6.936, 21.436], [7.358, 0.282, 21.918], [6.684, 0.507, 16.94], [3.858, 4.101, 23.446], [5.872, 6.264, 17.987], [7.357, 5.534, 21.919], [3.858, 0.283, 21.924], [2.973, 3.747, 14.88], [10.562, 8.381, 13.214], [10.725, 3.002, 19.344], [9.533, 5.594, 17.444], [3.651, 0.665, 19.672], [2.111, 9.662, 21.627], [9.109, 8.201, 23.015], [7.474, 0.46, 19.692], [3.858, 6.909, 23.391], [0.358, 1.659, 23.39], [5.605, 4.415, 21.624], [2.406, 8.406, 17.935], [7.358, 9.35, 23.444], [5.425, 2.855, 18.811], [1.535, 0.873, 17.559], [0.356, 5.638, 19.733], [3.832, 6.388, 19.763], [7.572, 5.446, 19.802], [5.313, 10.513, 14.561], [8.716, 3.433, 16.181], [8.344, 9.82, 14.999], [3.32, 8.761, 15.308], [2.472, 6.528, 13.761], [10.133, 5.541, 12.478], [0.697, 4.346, 18.066], [9.317, 10.607, 17.866], [0.857, 6.863, 12.831], [9.126, 9.815, 13.126], [3.944, 6.056, 15.824], [1.752, 5.909, 17.575], [7.301, 5.983, 13.323], [7.053, 0.568, 15.068], [7.738, 4.755, 12.078], [3.661, 5.125, 14.006], [2.627, 2.099, 12.488], [6.855, 4.441, 16.461], [9.697, 3.084, 11.647], [8.252, 2.985, 18.235], [9.563, 6.904, 16.055], [0.278, 3.378, 16.492]]}, "run_times": ["melt and quench of 2 cells with the learned potential PET-MAD, 64 runs (167 atoms): 2,274 to 6,223 s each on 4 vCPUs (AMD EPYC, Intel Xeon).", "r²SCAN relaxation, 128 runs (167 atoms): 106 to 886 s each on 16 vCPUs (AMD EPYC, Intel Xeon).", "HSE06 single point, 4 runs (167 atoms): 436 to 831 s each on 16 vCPUs (AMD EPYC, Intel Xeon)."]}